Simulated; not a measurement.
{"formula": "ScTi3Ru4", "space_group": "Pmmm", "property": "optical response and colour of a metal", "method": {"name": "r²SCAN", "program": "dft", "known_error": "In our tests on 21 metals, its reflectance near 633 nm missed the measured one by 4 percentage points in the median, but by 19 to 28 in copper, TiN and AuAl₂, and in an earlier test by 38 in VN."}, "notes": ["The spectrum is that of independent particles, without local fields or spin–orbit coupling. The free electrons' damping isn't calculated, but taken as 0.1 eV. The transitions between bands are smeared by 0.1 eV, and their lifetimes, which would smooth peaks and dips, are left out.", "A reflectance is a flat surface's at normal incidence, and the colour is that of its mirror reflection in daylight. They and ε are means over polarisations. The film is free-standing and has that mean ε, and the sunlight is AM1.5G. The sphere is far smaller than the wavelength, and a value for a range is a mean over photon energy.", "The lowest plasmon is taken as the first energy at which ε₁ rises through zero with an ε₂ under 2, or under 5 if that zero is sharp. The strongest peak of energy loss can lie far higher. Over 8 eV ε₁ often grazes zero, so the plasmon can be many eV wide, and another zero could have counted. Its energy hasn't been tested against measurement."], "structure": {"cell": {"a": 3.093, "b": 4.39, "c": 8.75}, "sites": [["Sc", "1a", 0, 0, 0], ["Ti", "1c", 0, 0, 0.5], ["Ti", "2r", 0, 0.5, 0.2515], ["Ru", "1f", 0.5, 0.5, 0], ["Ru", "1h", 0.5, 0.5, 0.5], ["Ru", "2s", 0.5, 0, 0.2606]], "relaxed_in": "r²SCAN", "starting_structure": "a calculated one from the Alexandria database"}, "values": {"unscreened_plasma_energy_of_free_electrons_eV": 4.98, "least_unscreened_plasma_energy_over_polarisations_eV": 4.5, "polarisation_of_plasmon_and_onset": "along a", "lowest_plasmon_eV": 10.94, "interband_onset_eV": null, "reflectance_percent": {"450 nm": 59, "550 nm": 58, "633 nm": 59, "650 nm": 59}, "permittivity_at_633_nm": {"ε1": 17, "ε2": 36}, "interband_ε2": {"0.5 eV": 19, "0.75 eV": 15, "1 eV": 6.3, "1.25 eV": 9.4, "1.5 eV": 21, "2 eV": 35, "3 eV": 26, "5 eV": 14}, "colour_CIELAB": {"L*": 81, "a*": 0, "b*": 0, "C*": 0}, "sunlight_absorbed_by_an_opaque_piece_percent": 44, "daylight_through_a_10_nm_film_percent": 11, "width_of_hyperbolic_range_eV": 0.0, "absorption_of_a_small_sphere_in_water_um2_per_um3": {"400 to 700 nm": 7.5, "700 to 1350 nm": 3.5}, "mean_interband_ε2_from_800_to_2500_nm": 13}, "ground_state": {"method": "r²SCAN", "program": "dft", "energy_above_hull_meV_per_atom": 8, "magnetic_order": "none"}, "notes_on_the_results": {"notes": ["The free electrons' plasma energy is 4.98 eV (5.3 along a, 5.1 along b and 4.5 along c). The plasmon is given for light polarised along a, where the crystal conducts best. That polarisation's ε₁ first rises through zero at 0.97 eV, but with an ε₂ of 9.0 that is too damped to count as a plasmon. The lowest zero that is sharp, or has little loss, is the plasmon at 10.94 eV.", "Up to 8 eV, the mean ε₂ of the transitions between bands has a local peak of 36 at 1.9 eV. For light polarised along a, the ε₂ of the transitions between bands is already over 1 at 0.3 eV, the lowest energy that is looked at, so no onset is given. A clear window, in which it stays under 1 just above the plasmon, is looked for only where the plasmon lies under 5 eV.", "Between 0.5 and 5 eV, a small sphere of it in water absorbs with its most prominent peak at 0.95 eV, where its cross-section for each volume is 10 μm² per μm³ and ε is −1.7 + 9.4i for the polarisation that absorbs most. By 5 eV that cross-section has risen further, to 34. The sphere's plasmon needs ε₁ near −3.5 and a small ε₂.", "From 2.66 eV to 3.38 eV, ε₁ is negative for one polarisation and positive for another. But to count as hyperbolic it has to be larger in size than ε₂ in both, and no such range is 0.05 eV wide. Within that stretch it comes nearest at 3.30 eV, where ε is 1.1 + 27i along a, −0.92 + 23i along b and −0.59 + 25i along c."]}, "run_times": {"this_property": ["r²SCAN single point with independent-particle optics (8 atoms, 512 k-points, 135 bands, k·p interpolation between the k-points): 2.5 min on 4 vCPUs (AMD EPYC)."]}}